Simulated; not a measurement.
{"series": "Mg adatoms on metals' hcp (10-10) faces", "what_changes": "the substrate's metal", "about": "These values are gathered from the members' own records, and the series may have further members that aren't given here. A pair of members is compared in the methods that have both. The methods disagree on it if two put it in opposite orders, each by more than any stated margin, and it's otherwise too close to tell if one is within that margin. Signs are counted likewise. A percentage is null where the mean size is within the margin. Agreement between methods doesn't show that they're right.", "quantities": [{"quantity": "barrier for hopping, in the easiest direction, in eV", "methods_and_checks": ["Plane-wave PAW in the DFT code. Sites and paths were searched on a learned potential that was corrected to each member's first method, and were converged in every semilocal one, while any hybrid's values are single points. A barrier for hopping is the highest saddle on the lowest route that was found from the adatom's lowest site to a copy of it, less that site's energy. On flat faces, mostly of metals, r²SCAN+rVV10's barriers have a median error of 26% against 87 measurements, which misses our mark of 20%."], "members": [{"member": "Co(10-10)", "RPBE": 0.057, "r²SCAN+rVV10": 0.044}, {"member": "Ru(10-10)", "note": "Its own record lists a doubt.", "PBEsol": 0.119, "r²SCAN+rVV10": 0.144, "RPBE": 0.119}], "agreement": {"margin": 0.02, "r²SCAN+rVV10 against RPBE": {"on_each_member's_sign": {"agree": 2, "disagree": 0}, "on_each_pair's_order": {"agree": 1, "disagree": 0}, "mean_difference": 0.006, "mean_absolute_difference_as_percent_of_the_mean_size": 21.6, "mean_absolute_difference_in_changes_between_members_as_percent_of_their_mean_size": 61.3}}}, {"quantity": "barrier for hopping, in any other direction, in eV", "methods_and_checks": ["Plane-wave PAW in the DFT code. Sites and paths were searched on a learned potential that was corrected to each member's first method, and were converged in every semilocal one, while any hybrid's values are single points. A barrier for hopping is the highest saddle on the lowest route that was found from the adatom's lowest site to a copy of it, less that site's energy. On flat faces, mostly of metals, r²SCAN+rVV10's barriers have a median error of 26% against 87 measurements, which misses our mark of 20%."], "members": [{"member": "Co(10-10)", "RPBE": 0.673, "r²SCAN+rVV10": 0.732}, {"member": "Ru(10-10)", "note": "Its own record lists a doubt.", "PBEsol": 0.767, "r²SCAN+rVV10": 0.818, "RPBE": 0.687}], "agreement": {"margin": 0.02, "r²SCAN+rVV10 against RPBE": {"on_each_member's_sign": {"agree": 2, "disagree": 0}, "on_each_pair's_order": {"agree": 0, "disagree": 0, "too_close_to_tell": 1}, "mean_difference": 0.095, "mean_absolute_difference_as_percent_of_the_mean_size": 14.0, "mean_absolute_difference_in_changes_between_members_as_percent_of_their_mean_size": null}}}, {"quantity": "adsorption energy, in eV", "methods_and_checks": ["Plane-wave PAW in the DFT code. Sites and paths were searched on a learned potential that was corrected to each member's first method, and were converged in every semilocal one, while any hybrid's values are single points. An adsorption energy is from the clean slab and the free atom, and is negative where the atom binds. Against 26 measured adsorption energies of metal atoms, nearly all on metals, r²SCAN+rVV10's median error is 26% (0.53 eV; always guessing the measured median gives 15%), and it binds too strongly in 21. That misses our mark of 10%."], "members": [{"member": "Co(10-10)", "RPBE": -1.883, "r²SCAN+rVV10": -2.523}, {"member": "Ru(10-10)", "note": "Its own record lists a doubt.", "PBEsol": -2.875, "r²SCAN+rVV10": -3.003, "RPBE": -2.233}], "agreement": {"margin": 0.02, "all methods": {"on_each_member's_sign": {"agree": 2, "disagree": 0}, "on_each_pair's_order": {"agree": 1, "disagree": 0}}, "r²SCAN+rVV10 against RPBE": {"on_each_member's_sign": {"agree": 2, "disagree": 0}, "on_each_pair's_order": {"agree": 1, "disagree": 0}, "mean_difference": -0.705, "mean_absolute_difference_as_percent_of_the_mean_size": 34.3, "mean_absolute_difference_in_changes_between_members_as_percent_of_their_mean_size": 37.1}}}]}